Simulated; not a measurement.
{"formula": "Ca3PI3", "space_group": "I4_132", "property": "surface energy and band edges", "of": {"face": "(3 1 0)", "termination": "half a plane of Ca2P2I2, with Ca at 0.20 Å beneath it as cut"}, "method": {"name": "r²SCAN+rVV10 on a slab, with HSE06 for the band edges that are marked so", "program": "dft", "known_error": "In our tests on ten faces, ionisation energies were on average 0.4 eV off in HSE06 and 0.8 in r²SCAN, and up to 1.1 and 1.7 too low (MgO), and seven faces' affinities 0.3 and 0.4 eV off on average, and up to 0.9 and 1.2; the surface energy is untested."}, "notes": ["The band edges are the crystal's own, and leave out the face's states in the gap.", "The cut leaves half of one plane on each side, and a face that ends in a whole plane can have very different values.", "The cut breaks 6.7 Ca–I (3.15 to 3.28 Å) and 2.5 Ca–P (2.87 Å) bonds per nm², for the two new faces together.", "The slab is bare and stoichiometric. A learned potential (PET-OMat) chose its cut and starting positions, from which r²SCAN+rVV10 relaxed it, with its middle held. A reconstruction may have been missed.", "The values leave out spin–orbit coupling.", "The remaining notes are on the crystal's structure and ground state.", "The gap in r²SCAN+rVV10 is typically 20 to 30% too narrow, by our tests."], "values": {"surface_energy_J_per_m2": 0.47, "ionisation_energy_eV": 5.05, "electron_affinity_eV": 2.67, "ionisation_energy_hse06_eV": 5.32, "electron_affinity_hse06_eV": 2.42, "gap_at_face_eV": 1.68, "filled_surface_states_above_valence_top_eV": 0.7, "tensile_surface_stress_averaged_over_directions_N_per_m": 0.2, "outer_atoms_move_out_from_slab_middle_A": {"Ca": -0.04, "P": -0.13, "I": 0.14}}, "structure": {"cell": {"a": 12.262}, "sites": [["Ca", "24g", 0.125, 0.1083, 0.3583], ["P", "8a", 0.125, 0.125, 0.125], ["I", "24h", 0.125, 0.3803, 0.8697]], "relaxed_in": "r²SCAN+rVV10", "starting_structure": "a measured one from the Crystallography Open Database", "slab": {"atoms": 140, "thickness_A": 19.4, "surface_cell": {"a": 12.26, "b": 20.33, "gamma": 107.5}}}, "ground_state": {"method": "r²SCAN+rVV10", "program": "dft", "energy_above_hull_meV_per_atom": 0, "magnetic_order": "none"}, "notes_on_the_results": {"notes": ["Another cut of this face gives 0.43 J/m²."]}, "run_times": {"this_property": ["The learned potential PET-OMat, first guess at the structure, which DFT may not use (28 atoms): 8 s on 4 vCPUs (AMD EPYC).", "The learned potential PET-OMat, screening and relaxations of candidate slabs, 3 runs (at most 128 atoms): from 89 s (1 face) to 3.8 min (8 faces) on 16 vCPUs, summing to 8.2 min.", "r²SCAN+rVV10 relaxation in a fixed cell, 8 runs (cell with vacuum): from 33 s (56 atoms, 4 k-points, 6 steps) to 2.3 min (84 atoms, 2 k-points, 5 steps) on 16 vCPUs, summing to 13 min.", "r²SCAN+rVV10 single point, 11 runs (cell with vacuum): from 17 s (56 atoms, 4 k-points) to 2.9 min (140 atoms, 2 k-points) on 16 vCPUs, summing to 14 min.", "r²SCAN+rVV10 single point, 4 runs: from 40 s (28 atoms, 16 k-points) to 72 s (28 atoms, 14 k-points) on 4 vCPUs (Intel Xeon), summing to 3.6 min.", "r²SCAN+rVV10 single point with band energies, 4 runs (cell with vacuum): from 2.3 min (84 atoms, 4 k-points, bands at 12 k-points) to 5.2 min (140 atoms, 2 k-points, bands at 8 k-points) on 16 vCPUs, summing to 16 min.", "r²SCAN+rVV10 single point with band energies, 2 runs (28 atoms, bands at 1 k-point): 27 s (2×2×2 k-mesh) and 47 s (3×3×3 k-mesh) on 4 vCPUs (Intel Xeon).", "HSE06 single point (28 atoms, 3×3×3 k-mesh): 83 s on 32 vCPUs (Intel Xeon).", "HSE06 single point, 4 runs (cell with vacuum): from 39 s (56 atoms, 1 k-point) to 3.7 min (84 atoms, 1 k-point) on 16 vCPUs, summing to 8.4 min.", "Together these used 17 vCPU-hours.", "These runs were for 4 cuts of its faces together."]}}